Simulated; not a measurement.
{"formula": "As2OS2", "space_group": "P-1", "property": "band gap under pressure", "method": {"name": "r²SCAN+rVV10, from cells of slightly less and more volume with the shape and atoms relaxed, at 0 K", "program": "dft", "known_error": "In our tests of r²SCAN on nine mostly stiff crystals without moments, the gap's dE/d ln V was on average 1.0 eV from the measured one and its dE/dP 7 meV per GPa, though a soft crystal's error per GPa can be many times that."}, "notes": ["Its molecules, chains or layers are only weakly bound to one another, so the modulus, and any slope per GPa, is rough.", "The remaining notes are on the crystal's structure and ground state.", "The gap in r²SCAN+rVV10 is typically 20 to 30% too narrow, by our tests."], "caution": "The crystal's structure or ground state is in some doubt; see the notes after the results.", "structure": {"cell": {"a": 5.539, "b": 7.959, "c": 10.449, "alpha": 101.62, "beta": 102.68, "gamma": 110.43}, "sites": [["As", "2i", -0.0014, 0.323, 0.3833], ["As", "2i", 0.0592, 0.19, 0.6216], ["As", "2i", 0.3194, 0.3422, 0.0603], ["As", "2i", 0.4062, 0.8884, 0.1657], ["O", "2i", 0.0005, 0.1105, 0.4365], ["O", "2i", 0.0811, 0.4129, 0.5688], ["S", "2i", 0.2204, 0.0549, 0.9041], ["S", "2i", 0.233, 0.5153, 0.9117], ["S", "2i", 0.4722, 0.8116, 0.7017], ["S", "2i", 0.4806, 0.7221, 0.3133]], "relaxed_in": "r²SCAN+rVV10", "starting_structure": "a guess, made by putting other elements into another crystal's structure, and relaxing or resizing it with learned potentials"}, "values": {"gap_slope_with_pressure_meV_per_GPa": -54.4, "gap_slope_with_log_volume_eV": 1.07, "least_direct_gap_slope_with_log_volume_eV": 1.07, "hydrostatic_bulk_modulus_GPa": 19.6}, "ground_state": {"method": "r²SCAN+rVV10", "program": "dft", "energy_above_hull_meV_per_atom": 66, "band_gap_eV": 1.55, "magnetic_order": "none"}, "notes_on_the_results": {"notes": ["With 2% less and more volume (steps of 0.02 in ln V), and the shape and atoms relaxed, the pressure changes by +0.42 and −0.36 GPa, which is a bulk modulus of 19.6 GPa. Each 1% of volume changes a by 0.33%, b by 0.25% and c by 0.50%, and the angles too.", "The r²SCAN+rVV10 gap changes by −21 meV when squeezed and by +22 meV when stretched, so dE/d ln V is 1.07 eV and dE/dP is −54.4 meV per GPa.", "The gap stays direct, so the least direct gap has nearly the same slope.", "The remaining notes are on the crystal's structure and ground state.", "Learned potentials relaxed some other structures of this formula and put them higher, and DFT didn't calculate them, so one may still be lower."]}, "run_times": {"this_property": ["r²SCAN+rVV10 relaxation in a fixed cell, 11 runs (20 atoms, 120 k-points): from 33 s (5 steps) to 71 s (7 steps) on 16 vCPUs (AMD EPYC), summing to 9.0 min.", "r²SCAN+rVV10 single point with band energies, 3 runs (20 atoms, 24 k-points, bands at 69 k-points): 12 to 15 s each on 16 vCPUs (AMD EPYC), summing to 41 s.", "Together these used 2.6 vCPU-hours."]}}